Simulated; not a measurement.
{"formula": "SrCaPdCu", "space_group": "Amm2", "property": "optical response and colour of a metal", "method": {"name": "r²SCAN", "program": "dft", "known_error": "In our tests on 21 metals, its reflectance near 633 nm missed the measured one by 4 percentage points in the median, but by 19 to 28 in copper, TiN and AuAl₂, and in an earlier test by 38 in VN."}, "notes": ["The spectrum is that of independent particles, without local fields or spin–orbit coupling. The free electrons' damping isn't calculated, but taken as 0.1 eV. The transitions between bands are smeared by 0.1 eV, and their lifetimes, which would smooth peaks and dips, are left out.", "A reflectance is a flat surface's at normal incidence, and the colour is that of its mirror reflection in daylight. They and ε are means over polarisations. The film is free-standing and has that mean ε, and the sunlight is AM1.5G. The sphere is far smaller than the wavelength, and a value for a range is a mean over photon energy.", "r²SCAN puts the filled d bands of Cu too high, so any transitions from them begin too low, in a true metal by some tenths of an eV.", "The lowest plasmon is taken as the first energy at which ε₁ rises through zero with an ε₂ under 2, or under 5 if that zero is sharp. The strongest peak of energy loss can lie far higher."], "structure": {"cell": {"a": 4.328, "b": 4.213, "c": 11.234}, "sites": [["Sr", "2a", 0, 0, 0], ["Ca", "2b", 0.5, 0, 0.2797], ["Pd", "2a", 0, 0, 0.711], ["Cu", "2b", 0.5, 0, 0.5865]], "relaxed_in": "r²SCAN", "starting_structure": "a calculated one from the Alexandria database"}, "values": {"unscreened_plasma_energy_of_free_electrons_eV": 4.06, "least_unscreened_plasma_energy_over_polarisations_eV": 3.29, "polarisation_of_plasmon_and_onset": "along a", "lowest_plasmon_eV": 6.51, "interband_onset_eV": null, "reflectance_percent": {"450 nm": 44, "550 nm": 55, "633 nm": 59, "650 nm": 59}, "permittivity_at_633_nm": {"ε1": -6.9, "ε2": 14}, "interband_ε2": {"0.5 eV": 25, "0.75 eV": 20, "1 eV": 23, "1.25 eV": 18, "1.5 eV": 16, "2 eV": 13, "3 eV": 6.7, "5 eV": 3.5}, "plasmonic_quality_−ε1/ε2_at_633_nm": 0.5, "colour_CIELAB": {"L*": 79, "a*": 1, "b*": 11, "C*": 11}, "sunlight_absorbed_by_an_opaque_piece_percent": 44, "daylight_through_a_10_nm_film_percent": 41, "width_of_hyperbolic_range_eV": 0.0, "absorption_of_a_small_sphere_in_water_um2_per_um3": {"400 to 700 nm": 30, "700 to 1350 nm": 7.8}, "mean_interband_ε2_from_800_to_2500_nm": 20}, "ground_state": {"method": "r²SCAN", "program": "dft", "energy_above_hull_meV_per_atom": 30, "magnetic_order": "none"}, "notes_on_the_results": {"notes": ["The free electrons' plasma energy is 4.06 eV (4.8 along a, 4.0 along b and 3.3 along c). The plasmon is given for light polarised along a, where the crystal conducts best. With the transitions between bands, the lowest plasmon lies at 6.51 eV, where that polarisation's ε₁ rises through zero and ε₂, with the free electrons' part, is 1.4. By axis, the lowest plasmons are: 6.51 eV along a, 7.23 eV (a zero at 1.43 eV is too damped) along b and 7.25 eV (a zero at 0.79 eV is too damped) along c.", "For light polarised along a, the ε₂ of the transitions between bands is already over 1 at 0.3 eV, the lowest energy that is looked at, so no onset is given. A clear window, in which it stays under 1 just above the plasmon, is looked for only where the plasmon lies under 5 eV.", "At 633 nm, by axis, ε is −11 + 15i along a, −2.9 + 12i along b and −6.7 + 15i along c. Depending on the polarisation, it reflects 67% along a, 50% along b and 60% along c, a contrast of 16 points by the unrounded values.", "The absorption of a small sphere of it in water has no strong, clear peak between 0.5 and 5 eV, but rises to 133 μm² per μm³ by 5 eV. The sphere's plasmon needs ε₁ near −3.5 and a small ε₂.", "From 6.51 eV to 7.25 eV, ε₁ is negative for one polarisation and positive for another, and that is the widest of several such stretches. But to count as hyperbolic it has to be larger in size than ε₂ in both, and no such range is 0.05 eV wide. Within that stretch it comes nearest at 6.80 eV, where ε is 0.31 + 1.7i along a, −0.39 + 2.1i along b and −0.31 + 1.5i along c."]}, "run_times": {"this_property": ["r²SCAN single point with independent-particle optics (4 atoms, 560 k-points, 140-point k-mesh for the optics, 74 bands, k·p interpolation between the k-points): 45 s on 4 vCPUs (AMD EPYC)."]}}